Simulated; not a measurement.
{"formula": "Cr2RuRh9", "space_group": "P4/mmm", "property": "altermagnetism and spin splitting", "method": {"name": "r²SCAN", "program": "dft", "known_error": "Its classing of a given order agreed with a second analysis for all 137 antiferromagnets in our tests, so it is as sure as the calculated order and structure."}, "notes": ["The remaining notes are on the crystal's structure and ground state.", "r²SCAN puts the magnetic metals Cr, Fe and Co too low in energy beside many of their compounds, so one that has been made can seem unstable, most of all where that element is among its competing phases.", "r²SCAN can give a metal moments that are too large, or that the real one lacks, and can choose the wrong order."], "values": {"is_altermagnet": false, "largest_spin_moment_within_a_sphere_μB": 2.74}, "structure": {"cell": {"a": 3.787, "c": 11.388}, "sites": [["Cr", "2g", 0, 0, 0.3374], ["Ru", "1a", 0, 0, 0], ["Rh", "1c", 0.5, 0.5, 0], ["Rh", "2e", 0, 0.5, 0.5], ["Rh", "2h", 0.5, 0.5, 0.3324], ["Rh", "4i", 0, 0.5, 0.1655]], "relaxed_in": "r²SCAN", "starting_structure": "a calculated one from the Alexandria database"}, "ground_state": {"method": "r²SCAN", "program": "dft", "energy_above_hull_meV_per_atom": 14, "magnetic_order": "antiferromagnetic"}, "notes_on_the_results": {"notes": ["In the calculated order, spins are parallel out to 7.57 Å, and opposed in all of the Cr–Cr pairs at 7.68 Å and in none at 8.43 Å. The real crystal's pattern can be another.", "It isn't an altermagnet, since a translation takes one spin's atoms to the other's, which makes the two spins' bands the same at every k-point. None of the orders that were searched is one."]}}